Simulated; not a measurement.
{"formula": "Rh2NbSn", "space_group": "I4/mmm", "property": "Mössbauer parameters", "of": {"nucleus": "119Sn"}, "method": {"name": "r²SCAN", "program": "dft", "known_error": "In our tests its isomer shifts missed 27 measured ones by 0.12 mm/s on average, and its splittings were typically a quarter off, and too large for tin(II)."}, "notes": ["The parameters are for atoms at rest. Velocities are for the γ ray of 23.87 keV. The splitting has the sign of eQVzz, for the excited level's tabulated quadrupole moment Q of −132 mb (Stone, IAEA, INDC(NDS)-0833, 2021).", "The hyperfine field rests on the calculated magnetic order, leaves out its orbital and dipolar parts, and isn't given as a value. At Sb in Pd₂MnSb it was 15% too large (Phys. Rev. C 13, OSTI 7362589).", "The isomer shift is against CaSnO₃ or SnO₂, from the density at the nucleus by a straight line that is fitted to the measured shifts of 27 sites. How well it ranks similar crystals hasn't been tested.", "Spin–orbit coupling is left out, which can move the gradients at and beside Sn. In our tests it moved some heavy elements' by next to nothing, and Bi's in Bi₂Se₃ by over half.", "The gradients are those of the magnetic state, whose order, uneven filling of the orbitals or slight distortion can give a site a gradient or an asymmetry that the structure's symmetry forbids."], "caution": "The crystal's structure or ground state is in some doubt; see the notes after the results.", "values": {"sites": {"Sn": {"isomer_shift_mm_per_s": 1.32, "quadrupole_splitting_mm_per_s": -0.81, "Vzz_1e21_V_per_m2": 9.77, "asymmetry": 0, "Vzz_axis": "along c", "contact_hyperfine_field_T": null}}}, "structure": {"cell": {"a": 4.111, "c": 7.633}, "sites": [["Rh", "4d", 0, 0.5, 0.25], ["Nb", "2a", 0, 0, 0], ["Sn", "2b", 0, 0, 0.5]], "relaxed_in": "r²SCAN", "starting_structure": "a calculated one, made by putting other elements into a structure from the Materials Project or the Crystallography Open Database and relaxing it with the learned potential PET-OMat"}, "ground_state": {"method": "r²SCAN", "program": "dft", "energy_above_hull_meV_per_atom": 65, "magnetic_order": "ferromagnetic", "kind_of_order_is_decided_in_this_method": false}, "notes_on_the_results": {"notes": ["At Sn the calculation gives a contact hyperfine field of −2.7 T, counted as positive along the crystal's net spin moment.", "By Löwdin's projections, Sn's valence shell holds 1.24 s and 2.91 p electrons, of which the p orbital along the axis of Vzz holds 0.93 electrons, and the two across it 0.99 each on average. These counts move charge from anions to cations, so they compare only between sites with like neighbours, and to about 0.03 electron. In our tests an imbalance of under 0.2 electron followed the gradient poorly. In a few test crystals an s electron was worth about +3.6 mm/s of shift, and a p electron −0.4.", "The remaining notes are on the crystal's structure and ground state.", "The magnetic order is undecided, since the lowest states are too close to rank with confidence. DFT often gives a metal weak moments that the real one lacks, so this one's may not be real."]}, "run_times": {"this_property": ["r²SCAN single point with electric field gradients, 2 runs (4 atoms, spin-polarised): 31 s (6,400 k-points) and 97 s (16,000 k-points) on 16 vCPUs (AMD EPYC).", "r²SCAN single point (4 atoms, 3,456 k-points, spin-polarised): 69 s on 4 vCPUs (AMD EPYC).", "Together these used 39 vCPU-minutes."]}}